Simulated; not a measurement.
{"formula": "RbAlBP2O8(OH)", "space_group": "P2_1/c", "property": "band gap under pressure", "method": {"name": "r²SCAN, from cells of slightly less and more volume with the shape and atoms relaxed, at 0 K", "program": "dft", "known_error": "In our tests of r²SCAN on nine mostly stiff crystals without moments, the gap's dE/d ln V was on average 1.0 eV from the measured one and its dE/dP 7 meV per GPa, though a soft crystal's error per GPa can be many times that."}, "notes": ["The remaining notes are on the crystal's structure and ground state.", "The gap in r²SCAN is typically 20 to 30% too narrow, by our tests."], "structure": {"cell": {"a": 9.281, "b": 8.411, "c": 9.417, "beta": 103.74}, "sites": [["Rb", "4e", 0.19, 0.1078, 0.0608], ["Al", "4e", 0.2016, 0.6532, 0.9322], ["H", "4e", 0.3907, 0.0639, 0.5004], ["B", "4e", 0.3351, 0.0514, 0.7001], ["P", "4e", 0.0704, 0.565, 0.2056], ["P", "4e", 0.414, 0.7639, 0.2231], ["O", "4e", 0.0789, 0.5132, 0.8049], ["O", "4e", 0.0809, 0.6541, 0.0677], ["O", "4e", 0.1029, 0.6698, 0.3416], ["O", "4e", 0.1909, 0.0717, 0.7339], ["O", "4e", 0.3061, 0.0369, 0.5382], ["O", "4e", 0.3432, 0.6304, 0.8179], ["O", "4e", 0.3422, 0.719, 0.5622], ["O", "4e", 0.4176, 0.1961, 0.7491], ["O", "4e", 0.4162, 0.5872, 0.2727]], "relaxed_in": "r²SCAN", "starting_structure": "a measured one from the Crystallography Open Database"}, "values": {"gap_slope_with_pressure_meV_per_GPa": 119, "gap_slope_with_log_volume_eV": -5.54, "least_direct_gap_slope_with_log_volume_eV": -5.68, "hydrostatic_bulk_modulus_GPa": 46.4}, "ground_state": {"method": "r²SCAN", "program": "dft", "energy_above_hull_meV_per_atom": 0, "band_gap_eV": 6.08, "magnetic_order": "none"}, "notes_on_the_results": {"notes": ["With 2% less and more volume (steps of 0.02 in ln V), and the shape and atoms relaxed, the pressure changes by +0.96 and −0.90 GPa, which is a bulk modulus of 46.4 GPa. Each 1% of volume changes a by 0.21%, b by 0.68% and c by 0.22%, and the angles too.", "The r²SCAN gap changes by +111 meV when squeezed and by −111 meV when stretched, so dE/d ln V is −5.54 eV and dE/dP is 119.4 meV per GPa.", "The least direct gap changes by +113 meV when squeezed and by −114 meV when stretched, so its dE/d ln V is −5.68 eV and its dE/dP is 122.4 meV per GPa."]}, "run_times": {"this_property": ["r²SCAN relaxation in a fixed cell, 9 runs (60 atoms, 60 k-points): from 22 s (2 steps) to 2.1 min (7 steps) on 16 vCPUs, summing to 7.6 min.", "r²SCAN single point with band energies, 3 runs (60 atoms, 18 k-points): from 14 s to 24 s (both of those: bands at 22 k-points) on 16 vCPUs, summing to 62 s.", "Together these used 2.3 vCPU-hours."]}}